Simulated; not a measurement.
{"series": "H on the dangling bonds in a stack of HfO₂/SiO₂ on Si(001) (model 2)", "what_changes": "the site", "about": "These values are gathered from the members' own records, and the series may have further members that aren't given here. A pair of members is compared in the methods that have both. The methods disagree on it if two put it in opposite orders, each by more than any stated margin, and it's otherwise too close to tell if one is within that margin. Signs are counted likewise. A percentage is null where the mean size is within the margin. Agreement between methods doesn't show that they're right.", "quantities": [{"quantity": "the binding energy against the free atoms or radicals, in eV, with the Fermi level at mid-gap in Si", "methods_and_checks": ["Plane-wave PAW DFT, with waves that fade out about a cutoff of 510 eV and end at 561, the one k-point (¼, ¼, ¼) and 0.01 eV of Gaussian smearing. The meta-GGA r²SCAN and the screened hybrid HSE06 each relaxed all the atoms, at a fixed lattice. The learned potential PET-MAD proposed the forms. Each defect is in its lowest held charge, and a group such as OH is whole unless a note says otherwise. A layer's band edges are calculated apart, in the same functional on a k-mesh, and lined up by the potential at its inner atoms. They are the bulk material's, and lack a thin layer's confinement, though a monolayer's are those of the lone sheet. A crystal's have r²SCAN's shift from spin–orbit coupling, which nothing else has, and a glass's lie in the tails of its bands. Against 10 measured activation energies of H₂'s reaction with dangling bonds and of the H's loss, with zero-point terms, HSE06 was 0.35 eV off on average (16% of their size). That missed our marks, but beat predicting no change between like cases. The others' mean misses were: HISS 0.36 eV (17%), r²SCAN 0.39 eV (18%). At the Si and Ge of a channel, its barriers counted from H₂ in the gas were on average 0.33 eV too low (21%), and its energies to free an H atom 0.48 eV too high (18%). Some of the measured barriers count from H₂ dissolved in the oxide, which could move that first error by 0.1 eV (6%) either way. Those are all in Si, SiGe, SiC or SiO₂, and no other material's, passivant's or step's energy was checked. r²SCAN's anharmonic X–H stretches were on average 2.6% from 12 measured ones, some of them on free surfaces. That failed our check, as it did no better between like cases than predicting no change. Against 10 measured levels of dangling bonds at Si and SiC under SiO₂, HSE06 was 0.58 eV off on average (28% of the gap). That failed our check, as it did no better between like cases than predicting no change. On Si its +1/0 levels were on average 0.31 eV too low (28%), and its 0/−1 levels 0.13 eV too high (12%). On SiC those of a C adatom over a second-layer C, which may not be the measured centre, were 2.01 eV too high (62%). Against 46 measured levels of main-group defects in bulk crystals, placed in the middle of such stacks' channels, HSE06 gave a value for 43, and was 0.13 eV off on average (7% of the gap). That missed our marks, but beat predicting no change between like cases. Against 24 measured levels of transition metals placed likewise, HSE06 was 0.18 eV off on average (13% of the gap). That passed our check. Against 9 measured levels in insulators, which are less surely assigned, HSE06 gave a value for 7, and was 0.54 eV off on average (8% of the insulator's calculated gap), mostly too low. That missed our marks, but beat predicting no change between like cases. Against 36 measured valence offsets at insulators, HSE06 was 0.73 eV off on average (36% of their size), mostly too low. That missed our marks, but beat predicting no change between like cases. HSE06's isotropic hyperfine couplings were a median of 22% from 9 measured ones. That missed our marks, but beat predicting no change between like cases. For HfO₂/SiO₂ on Si(001) (model 2), the HSE06 barrier for holes from Si into amorphous SiO₂, as a mean over its interfaces, is 0.63 eV (14%) under the median of 4 laboratories' measurements. For HfO₂/SiO₂ on Si(001) (model 2), the HSE06 barrier for holes from amorphous HfO₂ into amorphous SiO₂, as a mean over its interfaces, is 0.32 eV (32%) under the median of 2 laboratories' measurements. For HfO₂/SiO₂ on Si(001) (model 2), the HSE06 barrier for electrons from the valence edge of Si into amorphous SiO₂, as a mean over its interfaces, is 0.60 eV (14%) under the median of 2 laboratories' measurements. On HfO₂/SiO₂ on Si(001) (model 2): The disorder of so small a cell leaves a built-in field of about 0.6 V/nm in the film, in HSE06, which shifts its levels with depth."], "members": [{"member": "a dangling bond on Si, backed by three Si, at H106, 0.8 Å into the Si from interface 1, the upper (001) face of Si under SiO₂", "HSE06": 3.45, "HISS": 3.51, "r²SCAN": 3.46}, {"member": "a dangling bond on Si, backed by two Si and one O, at H100, 0.6 Å into the Si from interface 1, the upper (001) face of Si under SiO₂", "HSE06": 3.64, "HISS": 3.71, "r²SCAN": 3.66}, {"member": "a dangling bond on Si, backed by two Si and one O, at H114, 0.6 Å into the Si from interface 4, the lower (001) face of Si under SiO₂", "HSE06": 3.64, "HISS": 3.71, "r²SCAN": 3.66}], "agreement": {"margin": 0.05, "all methods": {"on_each_member's_sign": {"agree": 3, "disagree": 0}, "on_each_pair's_order": {"agree": 2, "disagree": 0, "too_close_to_tell": 1}}, "HISS against HSE06": {"on_each_member's_sign": {"agree": 3, "disagree": 0}, "on_each_pair's_order": {"agree": 2, "disagree": 0, "too_close_to_tell": 1}, "mean_difference": 0.0667, "mean_absolute_difference_as_percent_of_the_mean_size": 1.9, "mean_absolute_difference_in_changes_between_members_as_percent_of_their_mean_size": 5.3}, "r²SCAN against HSE06": {"on_each_member's_sign": {"agree": 3, "disagree": 0}, "on_each_pair's_order": {"agree": 2, "disagree": 0, "too_close_to_tell": 1}, "mean_difference": 0.0167, "mean_absolute_difference_as_percent_of_the_mean_size": 0.5, "mean_absolute_difference_in_changes_between_members_as_percent_of_their_mean_size": 5.3}}}, {"quantity": "the energy that passivation takes up, in eV, with atoms exchanged with their elements and the Fermi level at mid-gap in Si", "methods_and_checks": ["Plane-wave PAW DFT, with waves that fade out about a cutoff of 510 eV and end at 561, the one k-point (¼, ¼, ¼) and 0.01 eV of Gaussian smearing. The meta-GGA r²SCAN and the screened hybrid HSE06 each relaxed all the atoms, at a fixed lattice. The learned potential PET-MAD proposed the forms. Each defect is in its lowest held charge, and a group such as OH is whole unless a note says otherwise. A layer's band edges are calculated apart, in the same functional on a k-mesh, and lined up by the potential at its inner atoms. They are the bulk material's, and lack a thin layer's confinement, though a monolayer's are those of the lone sheet. A crystal's have r²SCAN's shift from spin–orbit coupling, which nothing else has, and a glass's lie in the tails of its bands. Against 10 measured activation energies of H₂'s reaction with dangling bonds and of the H's loss, with zero-point terms, HSE06 was 0.35 eV off on average (16% of their size). That missed our marks, but beat predicting no change between like cases. The others' mean misses were: HISS 0.36 eV (17%), r²SCAN 0.39 eV (18%). At the Si and Ge of a channel, its barriers counted from H₂ in the gas were on average 0.33 eV too low (21%), and its energies to free an H atom 0.48 eV too high (18%). Some of the measured barriers count from H₂ dissolved in the oxide, which could move that first error by 0.1 eV (6%) either way. Those are all in Si, SiGe, SiC or SiO₂, and no other material's, passivant's or step's energy was checked. r²SCAN's anharmonic X–H stretches were on average 2.6% from 12 measured ones, some of them on free surfaces. That failed our check, as it did no better between like cases than predicting no change. Against 10 measured levels of dangling bonds at Si and SiC under SiO₂, HSE06 was 0.58 eV off on average (28% of the gap). That failed our check, as it did no better between like cases than predicting no change. On Si its +1/0 levels were on average 0.31 eV too low (28%), and its 0/−1 levels 0.13 eV too high (12%). On SiC those of a C adatom over a second-layer C, which may not be the measured centre, were 2.01 eV too high (62%). Against 46 measured levels of main-group defects in bulk crystals, placed in the middle of such stacks' channels, HSE06 gave a value for 43, and was 0.13 eV off on average (7% of the gap). That missed our marks, but beat predicting no change between like cases. Against 24 measured levels of transition metals placed likewise, HSE06 was 0.18 eV off on average (13% of the gap). That passed our check. Against 9 measured levels in insulators, which are less surely assigned, HSE06 gave a value for 7, and was 0.54 eV off on average (8% of the insulator's calculated gap), mostly too low. That missed our marks, but beat predicting no change between like cases. Against 36 measured valence offsets at insulators, HSE06 was 0.73 eV off on average (36% of their size), mostly too low. That missed our marks, but beat predicting no change between like cases. HSE06's isotropic hyperfine couplings were a median of 22% from 9 measured ones. That missed our marks, but beat predicting no change between like cases. For HfO₂/SiO₂ on Si(001) (model 2), the HSE06 barrier for holes from Si into amorphous SiO₂, as a mean over its interfaces, is 0.63 eV (14%) under the median of 4 laboratories' measurements. For HfO₂/SiO₂ on Si(001) (model 2), the HSE06 barrier for holes from amorphous HfO₂ into amorphous SiO₂, as a mean over its interfaces, is 0.32 eV (32%) under the median of 2 laboratories' measurements. For HfO₂/SiO₂ on Si(001) (model 2), the HSE06 barrier for electrons from the valence edge of Si into amorphous SiO₂, as a mean over its interfaces, is 0.60 eV (14%) under the median of 2 laboratories' measurements. On HfO₂/SiO₂ on Si(001) (model 2): The disorder of so small a cell leaves a built-in field of about 0.6 V/nm in the film, in HSE06, which shifts its levels with depth."], "members": [{"member": "a dangling bond on Si, backed by three Si, at H106, 0.8 Å into the Si from interface 1, the upper (001) face of Si under SiO₂", "HSE06": -1.18, "HISS": -1.24, "r²SCAN": -1.13}, {"member": "a dangling bond on Si, backed by two Si and one O, at H100, 0.6 Å into the Si from interface 1, the upper (001) face of Si under SiO₂", "HSE06": -1.38, "HISS": -1.45, "r²SCAN": -1.33}, {"member": "a dangling bond on Si, backed by two Si and one O, at H114, 0.6 Å into the Si from interface 4, the lower (001) face of Si under SiO₂", "HSE06": -1.38, "HISS": -1.45, "r²SCAN": -1.33}], "agreement": {"margin": 0.05, "all methods": {"on_each_member's_sign": {"agree": 3, "disagree": 0}, "on_each_pair's_order": {"agree": 2, "disagree": 0, "too_close_to_tell": 1}}, "HISS against HSE06": {"on_each_member's_sign": {"agree": 3, "disagree": 0}, "on_each_pair's_order": {"agree": 2, "disagree": 0, "too_close_to_tell": 1}, "mean_difference": -0.0667, "mean_absolute_difference_as_percent_of_the_mean_size": 5.1, "mean_absolute_difference_in_changes_between_members_as_percent_of_their_mean_size": 5.0}, "r²SCAN against HSE06": {"on_each_member's_sign": {"agree": 3, "disagree": 0}, "on_each_pair's_order": {"agree": 2, "disagree": 0, "too_close_to_tell": 1}, "mean_difference": 0.05, "mean_absolute_difference_as_percent_of_the_mean_size": 3.8, "mean_absolute_difference_in_changes_between_members_as_percent_of_their_mean_size": 0.0}}}]}